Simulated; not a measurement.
{"formula": "La8RhPd2", "space_group": "C2/m", "property": "relaxed structure and formation energy", "method": {"name": "r²SCAN", "program": "dft", "known_error": "On alloys and other crystals with few anions or none in our tests, it missed measured formation enthalpies by 0.05 eV per atom and volumes by 1.5% on average. Its competing phases and elements may have used any of our builds. Put on one zero, their energies agreed within 0.13 meV per atom in nine of ten, but about one magnetic run in fifty ended in another state."}, "notes": ["The hull is built from a list of measured and predicted phases of these elements, in the same method. Most of those were relaxed by a learned potential and then loosely by DFT, which in a few left the potential's cell as it was.", "In our tests the cohesive energies of 22 transition metals missed by 0.4 eV per atom on average, and a compound carries its elements' errors in proportion.", "The states at the Fermi level are averaged over about 0.1 eV.", "A label such as La1 counts that element's sites, in the structure's order.", "The formation energy is relative to double hcp La, fcc Rh and fcc Pd (ferromagnetic in r²SCAN, unlike the real metal; the moments lower that metal by about 10 meV per Pd atom).", "Our list of phases has no other structure of this formula, so none was compared.", "r²SCAN can give a metal moments that are too large, or that the real one lacks, and can choose the wrong order."], "caution": "Some of these results are doubtful; see the notes after them.", "structure": {"cell": {"a": 19.169, "b": 4.015, "c": 9.339, "beta": 94.22}, "sites": [["La", "4i", 0.0946, 0, 0.5351], ["La", "4i", 0.1571, 0, 0.9799], ["La", "4i", 0.2786, 0, 0.6652], ["La", "4i", 0.4907, 0, 0.793], ["Rh", "2a", 0, 0, 0], ["Pd", "4i", 0.3313, 0, 0.2605]], "relaxed_in": "r²SCAN", "before_relaxation": {"source": "a guess, made by putting other elements into a known structure and scaling its cell", "space_group": "C2/m", "cell": {"a": 19.438, "b": 3.955, "c": 9.18, "beta": 94.05}, "sites": [["La", "4i", 0.099, 0, 0.5421], ["La", "4i", 0.1547, 0, 0.9685], ["La", "4i", 0.2757, 0, 0.6671], ["La", "4i", 0.4892, 0, 0.7999], ["Rh", "2a", 0, 0, 0], ["Pd", "4i", 0.331, 0, 0.2678]]}}, "values": {"formation_energy_eV_per_atom": -0.461, "energy_above_hull_meV_per_atom": 36, "cohesive_energy_eV_per_atom": 4.56, "band_gap_eV": 0.0, "states_at_fermi_level_per_eV_per_atom": 0.93, "unenhanced_sommerfeld_coefficient_mJ_per_K2_per_mol_of_atoms": 2.19, "density_g_per_cm3": 6.61, "volume_Å3_per_atom": 32.58, "magnetic_order": "ferromagnetic", "kind_of_order_is_decided_in_this_method": false, "net_moment_μB_per_formula_unit": 0.65, "dimensions_of_bonding": 3, "is_polar": false, "nearest_neighbours_Å": {"La–Rh": 2.78, "La–Pd": 3.03}, "neighbours": {"La1": "2 Pd at 3.05 Å (82° apart) and 10 La at 3.64 to 4.02 Å", "La2": "1 Rh at 3.03 Å, 2 Pd at 3.03 Å and 12 La at 3.88 to 4.24 Å [1 more Pd at 4.09 Å]", "La3": "2 Pd at 3.03 Å (83° apart) and 10 La at 3.65 to 4.02 Å [1 more Pd at 3.98 Å]", "La4": "2 Rh at 2.78 Å (92° apart), 1 Pd at 3.48 Å and 12 La at 3.81 to 4.18 Å", "Rh": "6 La (4 at 2.78 and 2 at 3.03 Å) [octahedron]", "Pd": "7 La (4 at 3.03, 2 at 3.05 and 1 at 3.48 Å)"}, "lowest_mixture_of_other_formulas": [{"formula": "La7Pd3", "space_group": "P6_3mc", "share_of_atoms": 0.606, "formation_energy_eV_per_atom": -0.534, "structure_is_from": "the Materials Project"}, {"formula": "La7Rh3", "space_group": "P6_3mc", "share_of_atoms": 0.303, "formation_energy_eV_per_atom": -0.572, "structure_is_from": "the Materials Project"}, {"formula": "La", "share_of_atoms": 0.091}], "energy_above_that_mixture_meV_per_atom": 36}, "notes_on_the_results": {"notes": ["DFT reaches this structure both by itself and after a learned potential has taken the relaxation's first steps. No distortion of lower symmetry was looked for, except any that an order of spins or orbitals brings, so the crystal may be unstable against one.", "The magnetic order is undecided, since the lowest states are too close to rank with confidence."]}, "run_times": {"relaxation_and_ground_state": ["The learned potential PET-MAD, first guess at the structure, which DFT may not use (11 atoms): 18 s on 4 vCPUs (Intel Xeon).", "r²SCAN single point, 3 runs (11 atoms): from 23 s (108 k-points, light settings) to 83 s (36 k-points, spin-polarised) on 4 vCPUs (AMD EPYC), summing to 2.9 min.", "r²SCAN single point, 13 runs (11 atoms): from 16 s (240 k-points) to 81 s (270 k-points, spin-polarised) on 16 vCPUs (AMD EPYC), summing to 8.8 min.", "r²SCAN relaxation, 5 runs (11 atoms): from 21 s (108 k-points, 6 steps) to 1.8 min (120 k-points, spin-polarised, 8 steps) on 16 vCPUs (AMD EPYC), summing to 5.8 min.", "r²SCAN single point with band energies (11 atoms, 270 k-points, bands at 204 k-points, spin-polarised): 1.7 min on 16 vCPUs (AMD EPYC).", "Together these used 4.6 vCPU-hours."]}}